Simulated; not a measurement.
{"formula": "TlInTe2", "space_group": "I4/mcm", "property": "effective masses", "method": {"name": "r²SCAN+rVV10 without spin–orbit coupling or phonons, as the bare bands' conductivity masses, averaged over each edge's carriers at 300 K", "program": "The DFT code and BoltzTraP2 26.3.1", "known_error": "In our tests against HSE06 with spin–orbit coupling, r²SCAN's mean masses were 8% off for the electrons of 12 semiconductors and 13% off for the holes of nine, which were mostly too light."}, "notes": ["A carrier's mass is the harmonic mean over directions.", "The distance to the next band is the least at one k-point, among the states within 0.1 eV of the edge.", "Spin–orbit coupling on its heavy atoms can change the masses markedly.", "Coordinates of k are in the reciprocal axes of the conventional cell.", "The remaining notes are on the crystal's structure and ground state.", "Without spin–orbit coupling, a narrow gap in r²SCAN+rVV10 of a compound of Sb, Te, Hg or Tl can be too wide as well as too narrow."], "structure": {"cell": {"a": 8.524, "c": 7.22}, "sites": [["Tl", "4a", 0, 0, 0.25], ["In", "4b", 0, 0.5, 0.25], ["Te", "8h", 0.1803, 0.6803, 0]], "relaxed_in": "r²SCAN+rVV10", "starting_structure": "a measured one from the Crystallography Open Database"}, "values": {"electron_mass_mₑ": 0.2, "electron_masses_by_direction_mₑ": {"in the ab plane": 0.24, "along c": 0.15}, "electron_density_of_states_mass_mₑ": 0.5, "effective_density_of_conduction_states_at_300_K_per_cm3": 8.8e+18, "conduction_bottom_at": "near k = (0.5, 0.5, 0.26)", "distance_to_the_next_conduction_band_eV": 1.33, "hole_mass_mₑ": 0.41, "hole_masses_by_direction_mₑ": {"in the ab plane": 0.31, "along c": 1.4}, "hole_density_of_states_mass_mₑ": 0.49, "effective_density_of_valence_states_at_300_K_per_cm3": 8.6e+18, "valence_top_at": "zone-boundary point k = (1, 0, 0)", "distance_to_the_next_valence_band_eV": 0.52}, "ground_state": {"method": "r²SCAN+rVV10", "program": "dft", "energy_above_hull_meV_per_atom": 0, "magnetic_order": "none"}, "run_times": {"this_property": ["r²SCAN+rVV10 single point with band energies (8 atoms, 5×5×5 k-mesh, bands at 27 k-points): 13 s on 4 vCPUs (AMD EPYC).", "r²SCAN+rVV10 single point with band energies, 5 runs (8 atoms, 5×5×5 k-mesh): from 8 s (bands at 125 k-points) to 14 s (bands at 320 k-points) on 16 vCPUs (AMD EPYC), summing to 57 s.", "BoltzTraP2, band interpolation and Boltzmann transport (8 atoms, 2 bands, 620 irreducible k-points): 12 s on 4 vCPUs (AMD EPYC).", "Together these used 17 vCPU-minutes."]}}